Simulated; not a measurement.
{"formula": "K2PbUO6", "space_group": "Fm-3m", "property": "electric field gradients and quadrupole couplings", "method": {"name": "r²SCAN", "program": "dft", "known_error": "In our tests on 74 crystals, 83 quadrupole couplings of various elements lay typically 10% from the measured ones, and within 25% four times in five, though small ones can be far off."}, "notes": ["The gradients are for atoms at rest. Vzz is the tensor's principal value of largest size. A coupling is the size of eQVzz/h, for the isotope's tabulated quadrupole moment Q (Stone, IAEA, INDC(NDS)-0833, 2021).", "Spin–orbit coupling is left out, which can move the gradients at and beside Pb and U. In our tests it moved some heavy elements' by next to nothing, and Bi's in Bi₂Se₃ by over half.", "The remaining notes are on the crystal's structure and ground state.", "Where empty 5f levels set the gap, that in r²SCAN can be far narrower than a hybrid functional's, and we haven't tested it against measurement.", "With spin–orbit coupling a gap in r²SCAN is usually too narrow, so it needn't be nearer the real one than the gap without."], "values": {"sites": {"K": {"Vzz_1e21_V_per_m2": 0.0}, "Pb": {"Vzz_1e21_V_per_m2": 0.0}, "U": {"Vzz_1e21_V_per_m2": 0.0}, "O": {"Vzz_1e21_V_per_m2": 8.22, "asymmetry": 0.0, "Vzz_axis": "along ⟨100⟩ (along its bonds to Pb and U)", "isotope": "17O", "quadrupole_coupling_size_MHz": 5.09, "highest_NQR_line_MHz": 1.53}}}, "structure": {"cell": {"a": 8.482}, "sites": [["K", "8c", 0.25, 0.25, 0.25], ["Pb", "4a", 0, 0, 0], ["U", "4b", 0.5, 0.5, 0.5], ["O", "24e", 0.2561, 0, 0]], "relaxed_in": "r²SCAN", "starting_structure": "a calculated one from the Alexandria database"}, "ground_state": {"method": "r²SCAN", "program": "dft", "energy_above_hull_meV_per_atom": 0, "magnetic_order": "none"}, "notes_on_the_results": {"notes": ["Among the atoms of O, Vzz lies along 3 different directions.", "By Löwdin's projections, O's p orbital along the axis of Vzz holds 1.46 electrons, and the two across it 1.71 each on average. These counts move charge from anions to cations, so they compare only between sites with like neighbours, and to about 0.03 electron. In our tests such counts followed large changes of a gradient, but not always those of about 10%."]}, "run_times": {"this_property": ["r²SCAN single point with electric field gradients (10 atoms, 7×7×7 k-mesh): 11 s on 4 vCPUs (Intel Xeon).", "r²SCAN single point (10 atoms, 7×7×7 k-mesh): 12 s on 4 vCPUs (Intel Xeon).", "Together these used 92 vCPU-seconds."]}}